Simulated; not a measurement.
{"formula": "Nb4WMo5", "space_group": "P4/mmm", "property": "electric field gradients and quadrupole couplings", "method": {"name": "r²SCAN", "program": "dft", "known_error": "In our tests on 74 crystals, 83 quadrupole couplings of various elements lay typically 10% from the measured ones, and within 25% four times in five, though small ones can be far off."}, "notes": ["Spin–orbit coupling is left out, which can move the gradients at and beside W. In our tests it moved some heavy elements' by next to nothing, and Bi's in Bi₂Se₃ by over half."], "caution": "Some of these results are doubtful; see the notes after them.", "values": {"sites": null}, "structure": {"cell": {"a": 3.205, "c": 16.051}, "sites": [["Nb", "2g", 0, 0, 0.1986], ["Nb", "2g", 0, 0, 0.3994], ["W", "1a", 0, 0, 0], ["Mo", "1d", 0.5, 0.5, 0.5], ["Mo", "2h", 0.5, 0.5, 0.0968], ["Mo", "2h", 0.5, 0.5, 0.2984]], "relaxed_in": "r²SCAN", "starting_structure": "a calculated one from the Alexandria database"}, "ground_state": {"method": "r²SCAN", "program": "dft", "energy_above_hull_meV_per_atom": 9, "magnetic_order": "none"}, "notes_on_the_results": {"notes": ["The gradients are for atoms at rest. Vzz is the tensor's principal value of largest size, in 10²¹ V/m², and η its asymmetry. C_Q is the size of eQVzz/h, for ⁹³Nb, which has spin 9/2 and Q = −320 mb (Stone, IAEA, INDC(NDS)-0833, 2021). A site's number counts its element's sites in the structure's order. None is given as a value, since a gradient at Nb didn't settle.", "The gradient at Nb1 didn't settle, since its Vzz of about +0.75 changes by 0.21 on a coarser mesh of k-points.", "The gradient at Nb2 didn't settle, since its Vzz of about −0.10 changes by 0.30 on a coarser mesh of k-points.", "Vzz at other sites: W −5.23, Mo1 +0.31, Mo2 −0.26, Mo3 +0.46. Vzz at Mo1 is unsure, since it changes much with the k-points.", "At another element's site that isn't called unsure, a coarser mesh of k-points may change the gradient by up to a quarter, or by 0.04 × 10²¹ V/m² where it is small."]}, "run_times": {"this_property": ["r²SCAN single point with electric field gradients (10 atoms, 2,400 k-points): 14 s on 16 vCPUs (AMD EPYC).", "r²SCAN single point with electric field gradients (10 atoms, 1,176 k-points): 30 s on 4 vCPUs (AMD EPYC).", "Together these used 5.7 vCPU-minutes."]}}